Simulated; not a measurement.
{"subject": "A step of wet etching: the Si–C bond of Si(OH)₃–CH₂CH₂SiH₃, attacked in water by OH⁻, with 3 further water molecules", "context": "The cluster is a free molecule that stands for one site of SiC or SiCO, with no lattice to hold it. The etchant is met in TMAH, KOH and ammonia baths. Clusters and etchants are crossed systematically, so this needn't be a workable etch, and one step's rate isn't a film's etch rate.", "cluster_smiles": "O[Si:1](O)(O)[CH2:2]C[SiH3]", "etchant_smiles": "[OH-:3]", "numbered_atoms": "1 is the centre, 2 leaves it, and 3 or an atom like it attacks. Protons on N, O, S and halogens are free to move, so the names are of the starting forms.", "total_charge": -1, "method": {"search": "A learned potential (OrbMol-v2), with a correction for the solvent that we fitted to DFT, searched at random for the complexes, intermediates and saddles, with protons passing directly or by way of the other molecules. It kept only paths on which the named etchant breaks the named bond, though a water may bind the centre too, and which leave the cluster's other bonds whole. So an attack by another of the molecules, on another bond or on a capping group may be faster. Most of that search ran on a quicker network that we taught to copy the potential, which then refined the lowest. All structures are closed shells, so no path by way of radicals, or of the solid's own electrons and holes, was searched.", "structures_and_vibrations": "B3LYP-D4 in PySCF, in a C-PCM continuum of water with SMD's radii (but at least 2 Å for metals), then converged the lowest candidates, followed each saddle downhill to both its ends by relaxations in short steps, and gave the vibrations, by differences of its forces. Its basis is def2-SVP on H to F, and def2-TZVP on heavier atoms without the main groups' f functions, with diffuse functions on N, chalcogens and halogens. Every structure, vibration and energy here is from DFT or beyond. ", "energies": "Final energies are single points by PySCF, in the def2-TZVPD basis with density fitting, in SMD's continuum of water at 25 °C, with SMD18's radii for Br and I and at least 2 Å for each metal. Elements past Kr have def2's scalar-relativistic core potentials, and there is no other relativity, no spin–orbit coupling and no counterpoise correction. The second continuum is C-PCM, with 1.2 times the van der Waals radii (1.32 Å for H, and at least 2.4 Å for metals) and no surface tensions. The values in a vacuum are on the same structures. There most ions with two or more negative charges don't bind their last electrons, which only the basis holds in. CCSD(T) is a composite estimate of its basis limit in a vacuum, with ωB97M-V's solvation energy added: Hartree–Fock in quadruple zeta, MP2's correlation extrapolated from triple and quadruple zeta (both by PySCF), and Psi4's DLPNO-CCSD(T) less its local MP2 in triple zeta, with its normal cut-offs, but for a tight one on pairs and looser ones on triples. The bases are jun-cc-pV(n+d)Z for H, B to F and Al to Cl, cc-pwCVnZ for the d block, and aug-cc-pwCVnZ less its highest diffuse shell for the heavier p block, with core potentials from Cu on. The d block's outer cores and the heavier p block's d shells are correlated, and other cores are frozen. On 14 small reactions of ours, the local approximation was 0.014 eV (0.6% of their mean size) from canonical CCSD(T) on average, and at most 0.04 eV (3%), and bound every complex a little too weakly.", "charges_and_bond_orders": "Charges, Wiberg's bond orders (both in intrinsic atomic orbitals) and frontier levels are ωB97M-V's in SMD. Atoms are numbered by their lines in that point's own structure, and angles are in degrees.", "free_energies": "A free energy adds to each method's energy the zero-point and thermal terms of a rigid rotor and harmonic oscillator, with Grimme's free-rotor entropy for soft modes, at 1 mol/L. Each state is the lowest arrangement that was found for it, with no symmetry number or entropy of conformers, so values are for one bond. Changes of conformer and of hydrogen bonds, the moves of protons away from an intermediate's centre or within the reactants' and products' complexes, and a metal's uptake of water are all taken to be fast.", "barriers_and_rates": "The barrier is the largest rise in free energy along the path, from the separate reactants, their complex, or any intermediate that is reached before that rise's top. B3LYP-D4, with estimated thermal terms, judges which minima off the path are so reached. But where such a minimum seemed deep enough to raise the barrier, and its way in lay within about 30 kJ/mol of that top, ωB97M-V at 25 °C settles it for all methods. Every method's barrier is along the path that is lowest by ωB97M-V, which needn't be its own lowest. Rates are Eyring's, with no tunnelling or recrossing. The continuum is that of pure water at 25 °C at every temperature, which is a rough stand-in for a hot or concentrated bath, and its own entropy is counted in the energy. Bringing molecules together costs a gas's entropy here, so a barrier from the separate reactants probably grows too fast with temperature, by roughly 15 kJ/mol in 100 K, and these rates give no reliable activation energy."}, "known_errors": "These calculations missed their check against measurements, in every method. On 31 measured rates of molecules in water, ωB97M-V's barriers are 13 kJ/mol (17%) off on average, which is over a hundredfold in rate. It orders 49 of 53 clearly different pairs of molecules' rates rightly, but its differences are about as far off as the measured ones are large. Against 19 etch rates of Si, Ge and their compounds, each taken as one site's barrier, it's 27 kJ/mol (30%) off, and orders only 16 of 21 clear pairs rightly, so it doesn't predict selectivities. Its 22 activation energies are 30 kJ/mol (51%) too low on average. No molecule tested an oxidation, fluoride's attack on Si, or any bond of Si or Ge but Si–O, and nothing tested HfO₂, ZrO₂, a low-k film or any III–V compound but AlN. Water's own path also runs in such a bath, so a barrier above water's doesn't mean that this etchant slows the step. In our own tests, three new searches in place of the one, with an earlier and less thorough way of following them up, moved 102 barriers by 4 kJ/mol (6%) on average, 13 of them by over 10, and by at most 26. Converging and vibrating the structures again in a triple-zeta basis on every atom moved 21 smaller cases' barriers by 1.2 kJ/mol (1.4%) on average, and by at most 4. The forces leave out the grid's response. Adding it, on a finer grid, moved 34 structures' free energies by 0.3 kJ/mol on average (0.4% of a typical barrier), and by at most 3.", "separate_reactants": {"about": "The zero of every level is the cluster alone at 1 mol/L, and the etchant together with its waters at 1 mol/L, each in the continuum.", "cluster": {"centre": "Si2", "centre's_charge": 1.86, "centre's_neighbours": [{"atoms": "Si2–C5", "group": "CH₂(C), which leaves", "length_ang": 1.851, "bond_order": 0.76, "charge": -0.75}, {"atoms": "Si2–O1", "group": "OH", "length_ang": 1.649, "bond_order": 0.75, "charge": -0.91, "hydrogen_bonds_accepted": 0, "angle_from_the_leaving_atom": 113}, {"atoms": "Si2–O3", "group": "OH", "length_ang": 1.65, "bond_order": 0.74, "charge": -0.92, "hydrogen_bonds_accepted": 0, "angle_from_the_leaving_atom": 114}, {"atoms": "Si2–O4", "group": "OH", "length_ang": 1.65, "bond_order": 0.75, "charge": -0.92, "hydrogen_bonds_accepted": 0, "angle_from_the_leaving_atom": 106}], "highest_filled_eV": -9.964, "lowest_empty_eV": 0.711}, "etchant_with_its_waters": {"molecules": "OH⁻ + 3 H₂O", "highest_filled_eV": -9.85}}, "mechanism": "associative: the centre takes a new group, and the bond breaks afterwards", "lowest_path_found": [{"point": "the reactants' complex", "molecules": "Si₂C₂H₉O₃⁻ + 4 H₂O", "free_energy_at_25_C_kJ_per_mol": {"ωB97M-V": -13.6, "PBE0-D3(BJ)": -14.7, "r²SCAN-D4": -17.7, "LC-ωPBE-D3(BJ)": -10.5, "ωB97M-V in C-PCM": -14.5}, "energy_without_thermal_terms_by_ωB97M-V_kJ_per_mol": -77.1, "centre": "Si2", "centre's_charge": 1.79, "centre's_neighbours": [{"atoms": "Si2–C5", "group": "CH₂(C), which leaves", "length_ang": 1.868, "bond_order": 0.73, "charge": -0.74}, {"atoms": "Si2–O1", "group": "OH", "length_ang": 1.657, "bond_order": 0.74, "charge": -0.94, "hydrogen_bonds_accepted": 0, "angle_from_the_leaving_atom": 106}, {"atoms": "Si2–O3", "group": "OH", "length_ang": 1.682, "bond_order": 0.68, "charge": -0.94, "hydrogen_bonds_accepted": 0, "angle_from_the_leaving_atom": 109}, {"atoms": "Si2–O4", "group": "O", "length_ang": 1.605, "bond_order": 0.9, "charge": -1.04, "hydrogen_bonds_accepted": 3, "angle_from_the_leaving_atom": 113}]}, {"point": "saddle 1", "what": "Between the two ends of its descents, Si2–O8 forms.", "unstable_mode_per_cm": "192i", "that_mode_mostly_changes": ["Si2–O8"], "free_energy_at_25_C_kJ_per_mol": {"ωB97M-V": 53.1, "PBE0-D3(BJ)": 58.6, "r²SCAN-D4": 50.7, "LC-ωPBE-D3(BJ)": 62.6, "ωB97M-V in C-PCM": 47.4}, "energy_without_thermal_terms_by_ωB97M-V_kJ_per_mol": -22.8, "centre": "Si2", "centre's_charge": 1.8, "centre's_neighbours": [{"atoms": "Si2–C5", "group": "CH₂(C), which leaves", "length_ang": 1.88, "bond_order": 0.73, "charge": -0.72}, {"atoms": "Si2–O1", "group": "OH", "length_ang": 1.674, "bond_order": 0.72, "charge": -0.93, "hydrogen_bonds_accepted": 0, "angle_from_the_leaving_atom": 117}, {"atoms": "Si2–O3", "group": "OH", "length_ang": 1.709, "bond_order": 0.64, "charge": -0.95, "hydrogen_bonds_accepted": 0, "angle_from_the_leaving_atom": 103}, {"atoms": "Si2–O4", "group": "OH", "length_ang": 1.66, "bond_order": 0.74, "charge": -0.93, "hydrogen_bonds_accepted": 0, "angle_from_the_leaving_atom": 119}, {"atoms": "Si2–O8", "group": "OH", "length_ang": 2.323, "bond_order": 0.23, "charge": -0.91, "hydrogen_bonds_accepted": 2, "angle_from_the_leaving_atom": 85}]}, {"point": "intermediate 1", "what": "an adduct", "molecules": "Si₂C₂H₁₁O₄⁻ + 3 H₂O", "free_energy_at_25_C_kJ_per_mol": {"ωB97M-V": 28.4, "PBE0-D3(BJ)": 37.0, "r²SCAN-D4": 31.6, "LC-ωPBE-D3(BJ)": 35.6, "ωB97M-V in C-PCM": 29.2}, "energy_without_thermal_terms_by_ωB97M-V_kJ_per_mol": -49.1, "centre": "Si2", "centre's_charge": 1.77, "centre's_neighbours": [{"atoms": "Si2–C5", "group": "CH₂(C), which leaves", "length_ang": 1.897, "bond_order": 0.71, "charge": -0.72}, {"atoms": "Si2–O1", "group": "OH", "length_ang": 1.716, "bond_order": 0.65, "charge": -0.89, "hydrogen_bonds_accepted": 1, "angle_from_the_leaving_atom": 119}, {"atoms": "Si2–O3", "group": "OH", "length_ang": 1.7, "bond_order": 0.69, "charge": -0.93, "hydrogen_bonds_accepted": 0, "angle_from_the_leaving_atom": 122}, {"atoms": "Si2–O4", "group": "OH", "length_ang": 1.801, "bond_order": 0.55, "charge": -0.97, "hydrogen_bonds_accepted": 0, "angle_from_the_leaving_atom": 94}, {"atoms": "Si2–O8", "group": "OH", "length_ang": 1.82, "bond_order": 0.49, "charge": -0.85, "hydrogen_bonds_accepted": 2, "angle_from_the_leaving_atom": 91}]}, {"point": "saddle 2", "what": "Between the two ends of its descents, Si2–C5 breaks and H22 moves from O8 to C5.", "unstable_mode_per_cm": "339i", "that_mode_mostly_changes": ["C5–H22"], "free_energy_at_25_C_kJ_per_mol": {"ωB97M-V": 130.7, "PBE0-D3(BJ)": 131.7, "r²SCAN-D4": 124.7, "LC-ωPBE-D3(BJ)": 149.5, "ωB97M-V in C-PCM": 121.2}, "energy_without_thermal_terms_by_ωB97M-V_kJ_per_mol": 58.7, "centre": "Si2", "centre's_charge": 1.88, "centre's_neighbours": [{"atoms": "Si2–C5", "group": "CH₂(C), which leaves", "length_ang": 2.79, "bond_order": 0.18, "charge": -0.82}, {"atoms": "Si2–O1", "group": "OH", "length_ang": 1.667, "bond_order": 0.69, "charge": -0.88, "hydrogen_bonds_accepted": 1, "angle_from_the_leaving_atom": 82}, {"atoms": "Si2–O3", "group": "OH", "length_ang": 1.655, "bond_order": 0.72, "charge": -0.95, "hydrogen_bonds_accepted": 0, "angle_from_the_leaving_atom": 175}, {"atoms": "Si2–O4", "group": "OH", "length_ang": 1.655, "bond_order": 0.73, "charge": -0.92, "hydrogen_bonds_accepted": 0, "angle_from_the_leaving_atom": 81}, {"atoms": "Si2–O8", "group": "OH", "length_ang": 1.665, "bond_order": 0.7, "charge": -0.93, "hydrogen_bonds_accepted": 1, "angle_from_the_leaving_atom": 72}], "other_changing_bonds": [{"atoms": "C5–H22", "length_ang": 1.875, "bond_order": 0.13}]}, {"point": "the products' complex", "molecules": "SiH₃O₄⁻ + SiC₂H₈ + 3 H₂O", "free_energy_at_25_C_kJ_per_mol": {"ωB97M-V": -105.3, "PBE0-D3(BJ)": -98.3, "r²SCAN-D4": -109.7, "LC-ωPBE-D3(BJ)": -97.1, "ωB97M-V in C-PCM": -103.9}, "energy_without_thermal_terms_by_ωB97M-V_kJ_per_mol": -172.2, "centre": "Si2", "centre's_charge": 1.88, "centre's_neighbours": [{"atoms": "Si2–C5", "group": "CH₃(C), which leaves", "length_ang": 4.039, "bond_order": 0, "charge": -0.47}, {"atoms": "Si2–O1", "group": "OH", "length_ang": 1.649, "bond_order": 0.72, "charge": -0.96, "hydrogen_bonds_accepted": 0}, {"atoms": "Si2–O3", "group": "OH", "length_ang": 1.667, "bond_order": 0.69, "charge": -0.93, "hydrogen_bonds_accepted": 0}, {"atoms": "Si2–O4", "group": "OH", "length_ang": 1.666, "bond_order": 0.69, "charge": -0.94, "hydrogen_bonds_accepted": 0}, {"atoms": "Si2–O8", "group": "O", "length_ang": 1.585, "bond_order": 0.96, "charge": -1.09, "hydrogen_bonds_accepted": 2}], "imaginary_modes_counted_as_real_per_cm": ["4i"]}], "barrier": {"at_25_C_kJ_per_mol": {"ωB97M-V": 144.3, "PBE0-D3(BJ)": 146.5, "r²SCAN-D4": 142.4, "LC-ωPBE-D3(BJ)": 160.0, "ωB97M-V in C-PCM": 135.7}, "range_over_the_methods_kJ_per_mol": 24.3, "that_range_as_percent_of_ωB97M-V's_barrier": 17, "by_ωB97M-V_it_runs": "from the reactants' complex to saddle 2", "its_parts_by_ωB97M-V_kJ_per_mol": {"energy_in_a_vacuum": 95.7, "the_continuum": 40.2, "zero_point_energy": 0.5, "thermal_enthalpy": -5.8, "minus_T_times_entropy": 13.7}, "the_same_rise_by_the_structures'_B3LYP-D4_kJ_per_mol": 170.9}, "rates": [{"celsius": 25, "barrier_by_ωB97M-V_kJ_per_mol": 144.3, "log10_of_the_rate_per_second_with_1_mol_per_L_of_etchant": {"ωB97M-V": -12.5, "PBE0-D3(BJ)": -12.9, "r²SCAN-D4": -12.1, "LC-ωPBE-D3(BJ)": -15.2, "ωB97M-V in C-PCM": -11.0}, "log10_of_the_dilute_rate_constant_from_the_separate_reactants_by_ωB97M-V_L_per_mol_s": -10.1}, {"celsius": 80, "barrier_by_ωB97M-V_kJ_per_mol": 146.1, "log10_of_the_rate_per_second_with_1_mol_per_L_of_etchant": {"ωB97M-V": -8.7, "PBE0-D3(BJ)": -9.1, "r²SCAN-D4": -8.5, "LC-ωPBE-D3(BJ)": -11.1, "ωB97M-V in C-PCM": -7.5}}], "net_reaction": {"about": "That bond's reaction with the neutral reagent, between separate molecules in the continuum with no explicit water, each at 1 mol/L but for water, which is pure. Against eight measured equilibria, ωB97M-V's net reactions are 28 kJ/mol (109%) too favourable for the four in which HF replaces a borate's OH, and 6 (47%) off on average for the rest.", "smiles": "O + O[Si](O)(O)CC[SiH3] >> CC[SiH3] + O[Si](O)(O)O", "free_energy_at_25_C_kJ_per_mol": {"ωB97M-V": -108.4, "PBE0-D3(BJ)": -102.7, "r²SCAN-D4": -112.9, "LC-ωPBE-D3(BJ)": -102.7, "CCSD(T)": -109.0, "ωB97M-V in C-PCM": -114.7}, "energy_without_thermal_terms_by_ωB97M-V_kJ_per_mol": -95.1}, "starts_in_the_search": 7703, "series": ["Si(OH)₃ bound to a bridging C, in which what changes is the group that leaves", "Si(OH)₃–CH₂CH₂SiH₃ with each etchant"], "structures_ang": {"the separate cluster": ["O -1.854 1.642 1.897", "Si -0.856 1.400 0.607", "O 0.334 2.491 0.941", "O -1.606 1.749 -0.821", "C -0.248 -0.343 0.462", "C 0.759 -0.572 -0.691", "Si 1.381 -2.340 -0.791", "H -2.669 1.120 1.948", "H 1.064 2.581 0.310", "H -1.974 2.636 -0.953", "H -1.127 -1.002 0.342", "H 0.203 -0.617 1.432", "H 1.636 0.091 -0.582", "H 0.302 -0.316 -1.662", "H 0.245 -3.281 -0.992", "H 2.072 -2.723 0.470", "H 2.336 -2.516 -1.918"], "the reactants' complex": ["O -1.701 -1.835 -0.433", "Si -0.539 -0.657 -0.526", "O -0.294 -0.455 -2.178", "O -0.956 0.740 0.144", "C 1.004 -1.387 0.231", "C 2.229 -0.447 0.152", "Si 3.773 -1.160 0.937", "O -0.143 1.216 2.623", "O -4.230 -0.895 -1.023", "O -3.431 1.530 -0.088", "O 0.403 2.832 -0.788", "H -0.446 1.021 1.686", "H 0.116 0.383 -2.440", "H -2.620 -1.565 -0.675", "H 0.786 -1.639 1.285", "H 1.226 -2.348 -0.267", "H 2.463 -0.197 -0.899", "H 2.012 0.516 0.648", "H 3.540 -1.455 2.377", "H 4.163 -2.435 0.274", "H 4.926 -0.223 0.841", "H 0.816 1.083 2.598", "H -4.379 -0.844 -1.979", "H -4.035 0.037 -0.741", "H -2.456 1.262 -0.007", "H -3.446 2.244 -0.743", "H 1.327 2.634 -0.577", "H -0.105 2.045 -0.432"], "saddle 1": ["O 1.237 1.562 1.832", "Si -0.192 1.319 0.994", "O -1.030 2.675 1.611", "O -0.311 1.843 -0.577", "C -1.267 -0.116 1.556", "C -2.256 -0.607 0.474", "Si -3.339 -2.026 1.041", "O 1.123 -0.332 0.023", "O 3.519 0.356 -0.684", "O 0.408 -0.196 -2.467", "O 2.980 0.703 -3.332", "H 1.879 0.883 1.571", "H -1.123 2.682 2.573", "H -0.053 1.213 -1.279", "H -1.831 0.218 2.445", "H -0.634 -0.952 1.896", "H -1.712 -0.935 -0.429", "H -2.914 0.217 0.145", "H -4.151 -1.634 2.226", "H -4.276 -2.468 -0.029", "H -2.508 -3.197 1.435", "H 1.037 -1.169 0.500", "H 4.131 -0.368 -0.486", "H 2.603 0.035 -0.364", "H 1.233 0.099 -2.905", "H 0.703 -0.415 -1.525", "H 3.269 0.560 -2.393", "H 3.475 0.050 -3.850"], "intermediate 1": ["O -1.136 1.686 -1.258", "Si -0.846 1.327 0.395", "O -0.813 2.600 1.521", "O -2.612 1.167 0.709", "C -0.447 -0.459 0.897", "C -0.884 -1.506 -0.157", "Si -0.404 -3.255 0.308", "O 0.916 1.648 0.071", "O 2.364 -0.151 -1.285", "O 2.552 1.474 2.210", "O 0.398 0.504 -3.234", "H -2.083 1.690 -1.460", "H -1.684 2.740 1.919", "H -3.003 0.359 0.350", "H 0.632 -0.567 1.093", "H -0.955 -0.672 1.853", "H -1.977 -1.480 -0.318", "H -0.433 -1.286 -1.140", "H -0.849 -4.249 -0.708", "H 1.075 -3.370 0.439", "H -1.001 -3.641 1.617", "H -0.181 0.937 -2.564", "H 1.831 0.498 -0.744", "H 2.179 -1.014 -0.885", "H 1.941 1.532 1.426", "H 3.199 0.798 1.963", "H 1.077 2.516 -0.328", "H 1.144 0.172 -2.692"], "saddle 2": ["O 1.014 -0.009 -1.018", "Si -0.596 -0.030 -1.454", "O -0.597 -1.127 -2.693", "O -1.126 1.296 -2.290", "C -0.810 1.772 0.665", "C 0.577 2.016 1.308", "Si 0.532 3.352 2.622", "O -1.612 -0.694 -0.315", "O -1.341 -3.313 0.382", "O 0.257 -3.635 -1.875", "O 2.553 -2.289 -1.053", "H 1.189 0.557 -0.247", "H -0.312 -2.044 -2.467", "H -1.242 2.035 -1.670", "H -1.153 2.715 0.187", "H -1.552 1.611 1.479", "H 0.979 1.096 1.775", "H 1.330 2.319 0.554", "H 0.052 4.636 2.035", "H 1.842 3.644 3.289", "H -0.425 2.977 3.702", "H -1.531 0.071 0.348", "H 2.814 -2.483 -0.140", "H -2.213 -3.731 0.325", "H -0.305 -3.651 -1.065", "H 1.125 -3.291 -1.561", "H -1.497 -2.357 0.176", "H 2.048 -1.442 -0.999"], "the products' complex": ["O -2.468 0.545 -0.336", "Si -1.823 1.075 1.086", "O -1.356 2.655 0.835", "O -3.148 1.232 2.085", "C 1.227 1.483 -1.530", "C 0.937 -0.014 -1.703", "Si 2.338 -1.140 -1.174", "O -0.665 0.165 1.671", "O -2.107 -2.110 -0.950", "O 1.683 1.104 2.385", "O -0.407 -2.350 1.137", "H -2.347 -0.407 -0.571", "H -0.520 2.777 0.361", "H -2.961 1.481 3.001", "H 0.364 2.096 -1.840", "H 1.447 1.731 -0.479", "H 0.046 -0.300 -1.122", "H 0.701 -0.245 -2.757", "H 1.975 -2.571 -1.348", "H 2.694 -0.922 0.255", "H 3.564 -0.878 -1.980", "H 2.093 1.804 -2.132", "H -1.590 -2.186 -1.766", "H -1.463 -2.308 -0.218", "H 0.783 0.756 2.098", "H 2.301 0.741 1.734", "H -0.789 -2.845 1.876", "H -0.511 -1.368 1.385"]}, "run_times": ["search by a learned potential (OrbMol-v2) plus a model of solvation (28 atoms): 946 s on 32 vCPUs (AMD EPYC).", "convergence of saddles, with the descents to their ends, by B3LYP-D4 in C-PCM water, in PySCF, 2 runs (28 atoms): 563 to 685 s each on 8 vCPUs (AMD EPYC, Intel Xeon).", "relaxation of the lowest candidates by B3LYP-D4 in C-PCM water, in PySCF, 3 runs (28 atoms): 344 to 502 s each on 8 vCPUs (AMD EPYC, Intel Xeon).", "vibrations by B3LYP-D4 in C-PCM water, in PySCF, 6 runs (17 to 28 atoms): 148 to 981 s each on 16 vCPUs (AMD EPYC, Intel Xeon).", "search by a learned potential (OrbMol-v2) plus a model of solvation, 3 runs (11 to 17 atoms): 21 to 298 s each on 16 vCPUs (AMD EPYC).", "relaxation of the lowest candidates by B3LYP-D4 in C-PCM water, in PySCF, 5 runs (3 to 17 atoms): 15 to 257 s each on 4 vCPUs (AMD EPYC).", "vibrations by B3LYP-D4 in C-PCM water, in PySCF, 4 runs (3 to 11 atoms): 7 to 139 s each on 4 vCPUs (AMD EPYC).", "search by a learned potential (OrbMol-v2) plus a model of solvation, 2 runs (3 to 9 atoms): 10 to 208 s each on 4 vCPUs (AMD EPYC).", "def2-TZVPD single points in PySCF, in four functionals in SMD water, and in ωB97M-V also in C-PCM and a vacuum, 10 runs (3 to 28 atoms): 18 to 1,271 s each on 4 vCPUs (AMD EPYC, Intel Xeon)."]}